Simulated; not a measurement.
{"formula": "CuSO4", "space_group": "P2_1/m", "property": "a calculation that gave no result", "of": {"calculation": "magnetocrystalline anisotropy", "settings": {"functional": "r2SCAN", "self-consistent": false}}, "method": {"name": "magnetocrystalline anisotropy, for the crystal as relaxed in r²SCAN+U+rVV10 (U = 3 eV on Cu)", "program": "dft"}, "notes": ["The remaining notes are on the crystal's structure and ground state.", "In our tests on ten oxides and oxychlorides of divalent Cu, the gap in r²SCAN with a U missed measured ones by 0.4 eV on average, and was from 1.0 too narrow to 0.4 too wide.", "r²SCAN+U+rVV10 can choose the wrong magnetic order, or give one to a crystal that really has none."], "structure": {"cell": {"a": 4.679, "b": 6.72, "c": 4.65, "beta": 85.86}, "sites": [["Cu", "2a", 0, 0, 0], ["S", "2e", 0.3655, 0.25, 0.1831], ["O", "2e", 0.2336, 0.25, 0.8872], ["O", "2e", 0.6765, 0.25, 0.1598], ["O", "4f", 0.2467, 0.064, 0.3157]], "relaxed_in": "r²SCAN+U+rVV10 (U = 3 eV on Cu)", "starting_structure": "a calculated one from the Open Quantum Materials Database"}, "ground_state": {"method": "r²SCAN+U+rVV10", "program": "dft", "energy_above_hull_meV_per_atom": 107, "magnetic_order": "antiferromagnetic"}, "notes_on_the_results": {"notes": ["The anisotropy is not settled, since second variation couldn't be solved, and self-consistent runs alone aren't made for an order of so low a symmetry. The finest k-mesh has 32 points, with a smearing of 0.05 eV.", "The remaining notes are on the crystal's structure and ground state.", "The crystal lies 107 meV per atom above another structure of this formula, a measured one (COD 9009830) in space group Pnma."]}, "run_times": {"this_calculation": ["r²SCAN single point with force-theorem magnetic anisotropy, stopped by an error (24 atoms, 32 k-points, spin-polarised): 86 s on 16 vCPUs (Intel Xeon).", "r²SCAN single point (24 atoms, 32 k-points, spin-polarised): 66 s on 4 vCPUs (Intel Xeon).", "pymatgen, Ewald sums of magnetic dipoles: 1 s on 4 vCPUs (AMD EPYC).", "Together these used 27 vCPU-minutes."]}}